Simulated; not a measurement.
{"formula": "NdRh2P2", "space_group": "P4/nmm", "property": "surface energy and work function", "of": {"face": "(1 0 1)", "termination": "P, with Rh at 0.10 Å beneath it as cut"}, "method": {"name": "r²SCAN on a slab", "program": "our DFT code", "known_error": "In our r²SCAN tests, work functions were 0.2 eV too low on average and up to 0.7 (37 faces of 16 crystals), and five elements' mean surface energies within 21% of measurement; compounds' are untested."}, "notes": ["The surface stress is rough: in our test on one face of a metal, it went from 0.8 to 1.9 N/m with the mesh and the thickness.", "The cut breaks 13.9 Nd–P (3.11 to 3.16 Å), 13.9 Nd–Rh (3.19 to 3.22 Å), 13.9 Rh–P (2.33 to 2.46 Å) and 4.6 Rh–Rh (2.94 Å) bonds per nm², for the two new faces together.", "The slab is bare and stoichiometric. A learned potential (PET-OMat) chose its cut and starting positions, from which r²SCAN relaxed it. A reconstruction may have been missed, and no other thickness was tried.", "The remaining notes are on the crystal's structure and ground state.", "Nd is calculated as trivalent, with its 4f electrons held in the core, so their moment and levels are left out. Its PAW file is pslibrary's, regenerated with an added f projector that was set by agreement with VASP."], "caution": "Some of these results are doubtful; see the notes after them.", "structure": {"origin_choice": 2, "cell": {"a": 4.158, "c": 9.539}, "sites": [["Nd", "2c", 0.25, 0.25, 0.2582], ["Rh", "2a", 0.75, 0.25, 0], ["Rh", "2c", 0.25, 0.25, 0.6108], ["P", "2b", 0.75, 0.25, 0.5], ["P", "2c", 0.25, 0.25, 0.862]], "relaxed_in": "r²SCAN", "starting_structure": "a calculated one from the Materials Project", "slab": {"atoms": 30, "thickness_A": 11.4, "surface_cell": {"a": 4.16, "b": 10.41, "gamma": 90.0}}}, "values": {"surface_energy_J_per_m2": 1.16, "work_function_eV": 4.43, "tensile_surface_stress_averaged_over_directions_N_per_m": 1.2, "outer_atoms_move_out_from_slab_middle_A": {"P": -0.3}}, "ground_state": {"method": "r²SCAN", "program": "our DFT code", "energy_above_hull_meV_per_atom": 8, "magnetic_order_without_4f_moments": "none"}, "notes_on_the_results": {"notes": ["The final run, on a finer mesh than the relaxation's, leaves forces of up to 0.10 eV/Å, so the moves are rough.", "Another cut of this face gives 1.24 J/m².", "The remaining notes are on the crystal's structure and ground state.", "Learned potentials relaxed some other structures of this formula and put them higher, and DFT didn't calculate them, so one may still be lower."]}, "run_times": {"this_property": ["The learned potential PET-OMat, first guess at the structure, which DFT may not use (10 atoms): 11 s on 4 vCPUs (AMD EPYC).", "The learned potential PET-OMat, screening and relaxations of candidate slabs, 3 runs (at most 112 atoms): from 45 s (1 face) to 4.5 min (13 faces) on 16 vCPUs (AMD EPYC), summing to 6.1 min.", "Our DFT code, r²SCAN relaxation in a fixed cell, 5 runs (cell with vacuum): from 21 s (20 atoms, 81 k-points, 4 steps) to 45 s (40 atoms, 49 k-points, 6 steps) on 16 vCPUs (AMD EPYC), summing to 3.1 min.", "Our DFT code, r²SCAN single point, 9 runs: from 9 s (10 atoms, 1,183 k-points) to 53 s (40 atoms, 100 k-points, cell with vacuum) on 16 vCPUs (AMD EPYC), summing to 4.5 min.", "Together these used 3.7 vCPU-hours.", "These runs were for 5 cuts of its faces together."]}}